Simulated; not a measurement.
{"formula": "Sr3Rh", "space_group": "Cmcm", "property": "orbital make-up of the electronic states", "method": {"name": "r²SCAN+rVV10, with Löwdin's projections of the states", "program": "our DFT code", "known_error": "In our tests on 61 crystals, our DFT code and VASP agreed within 0.05 eV on a centre and 1 point on a share nine times in ten, but another choice of orbitals often changes a share by 10 to 60% of itself, and typically moves a centre by 0.1 eV, or by 0.3 for an early metal's d and 0.7 for a metal's p."}, "notes": ["Our DFT code projects the states on free atoms' orbitals, made orthogonal by Löwdin's method, and our own script averages over energy, so counts and shares are approximate.", "A shell's centre is the mean energy of the middle 80% of its filled states, over all its element's atoms, and its marks are the means around their 10% and 90% points. Its count includes its share of the bonds, so a formally empty shell has one too.", "Energies are from the Fermi level, and states are counted down to −12 eV. A shell may have gaps between its marks, so its centre is a mean and needn't be a level. Weight in a distant band can pull a mark far out, and the centre too.", "Densities of states are of both spins, and are converged to about 5%, except beside narrow peaks and in dips. Those at the Fermi level are averaged over about 0.1 eV, so beside a steep edge they take in its tail.", "The rest of the states lies in shells that aren't named, such as most elements' outer s, or in no orbital, as between the atoms. Most metals' empty p shells aren't projected on, so their neighbours' counts and shares take in part of that weight.", "The empty d shell of Sr is projected on for the shares, and not for the counts.", "The d shell of Sr is wide enough to take in part of the neighbours' states, so its weight at the Fermi level can be too high."], "structure": {"cell": {"a": 4.236, "b": 13.753, "c": 10.06}, "sites": [["Sr", "4c", 0, 0.0897, 0.25], ["Sr", "8f", 0, 0.3485, 0.073], ["Rh", "4c", 0, 0.7432, 0.25]], "relaxed_in": "r²SCAN+rVV10", "starting_structure": "a calculated one from the Open Quantum Materials Database"}, "values": {"filled_shells": {"Rh 4d": {"electrons_per_atom": 9.1, "centre_eV": -1.57, "lower_mark_eV": -1.9, "upper_mark_eV": -1.2}}, "states_at_the_fermi_level_per_eV_per_atom": 0.63, "mean_states_per_eV_per_atom_in_ranges_from_the_fermi_level": {"−1.5 to 0 eV": 1.06, "−0.3 to 0 eV": 0.52, "0 to 0.3 eV": 0.62, "0 to 1.5 eV": 0.95}, "shares_at_the_fermi_level_percent": {"Sr 4d": 64, "Rh 4d": 12, "the rest": 24}, "states_at_the_fermi_level_per_eV_per_atom_of_its_element": {"Sr 4d": 0.54, "Rh 4d": 0.31}}, "ground_state": {"method": "r²SCAN+rVV10", "program": "our DFT code", "energy_above_hull_meV_per_atom": 11, "magnetic_order": "none"}, "notes_on_the_results": {"notes": ["Within 1.5 eV of the Fermi level the density of states, per eV and atom and averaged over about 0.1 eV, is highest (5.45) at the lower end of that range. Within 1.5 eV of the Fermi level it is lowest (0.44) at −0.35 eV."]}, "run_times": {"this_property": ["Our DFT code, r²SCAN+rVV10 single point with density of states, 2 runs (8 atoms, 324 k-points, 1,792-point k-mesh for the density of states): 35 to 42 s each on 16 vCPUs (AMD EPYC).", "Of these, the runs added for the analysis of the shells (methods run: r²SCAN+rVV10) used 11 vCPU-minutes.", "Of these, the runs added for the analysis of the Fermi level (methods run: r²SCAN+rVV10) used 9.3 vCPU-minutes.", "A calculation may also rest on runs that weren't added for it."]}}